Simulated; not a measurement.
{"property": "formation energy and charge levels of a defect in a 2D semiconductor or insulator", "host": "monolayer WSe₂ (2H) under 2% biaxial compression", "formula": "WSe2", "defect": "Cr on a site of W", "symbol": "Cr_W", "series": ["Atoms on a site of W, in monolayer WSe₂ under 2% biaxial compression, with what is put in changing", "Cr_W in monolayer WSe₂, with the biaxial strain changing"], "method": "Plane-wave PAW DFT in our DFT code, on a free-standing monolayer that repeats only in its plane, with no symmetry and no vibrations. r²SCAN+rVV10 made 71 rough relaxations in a cell of 48 sites at one k-point, from different sites, remade bonds, random moves and net spins, and from the lowest neutral shapes among 120 relaxations in a learned potential. The search had no starts from the learned potential PET-MAD. In 3,051 other cases its starts gave a neutral form over 0.1 eV (4% of a typical gap) below the other first starts' in 1.0%, and such a form of another defect in 2.4%. That test covered only neutral states. r²SCAN+rVV10 relaxed the lowest few at each charge in the main cell of 108 sites at Γ, and HSE06, which has no dispersion here, relaxed the lowest few of those, and each charge's shape at the next. r²SCAN+rVV10 also tried HSE06's lowest. rev-vdW-DF2 relaxed only r²SCAN+rVV10's lowest, or failing that HSE06's. Each of these three functionals has its own lattice, which is strained and held. Forces were brought under 0.025 eV/Å. The charges from −2 to +2 were tried. The screened hybrid is a single point on HSE06's structure. It is r²SCAN with a share of exact exchange that follows the sheet's calculated screening, from 7% at short range to 100% at long range. Spin–orbit coupling is only in the values that name it, which are single points with any moment along the normal. Each listed charge's lowest state in the main cell was tested by our DFT code's search for lower electronic states. A charged cell is corrected to a lone defect by our own form of the dielectric-slab correction (after Komsa and others, Phys. Rev. X 4, 031044), with r²SCAN+rVV10's static polarisabilities and the far atoms' potentials.", "lab_check_and_known_error": "This kind missed its lab check for levels, sites and ionisation energies, and passed it for the type of doping. The levels were measured by tunnelling in Mo and W dichalcogenides on substrates, while these sheets are free, and are themselves uncertain by 0.1 to 0.35 eV. With spin–orbit shifts added, HSE06's one-electron levels missed 21 measured depths by 0.30 eV on average (14% of the gap, against a mark of 10%), mostly by being shallower, and ordered 87% of clearly different pairs rightly. Its charge transition levels missed 12 by 0.29 eV (15%), the screened hybrid's by 0.27 (14%), and both ordered only 55% rightly. HSE06 had the measured type of doping in 24 of 26 cases, and the site, shape or spin in 10 of 14, some of them measured on thicker crystals, and two hosts' ionisation energies missed by 3% on average. Before doubtful measurements were set aside those were 25 of 29, 10 of 15 and, for three hosts, 6%. No formation energy was checked against a measurement. In r²SCAN+rVV10, and mostly in Mo and W dichalcogenides, a cell about twice as large moved formation energies and levels by 0.02 eV on average (under 1% of the mean energy or gap), though a shallow carrier's can move by 0.2. In that functional VASP repeated 49 formation energies to 0.02 eV on average (0.7% of their mean size), and 99 levels to under 0.01 eV (0.3% of the gap). In 59 cases from across this kind, a search with three times the starts found an HSE06 state that was over 0.1 eV lower (4% of a typical gap) at 10 of 195 charges, by up to 0.85 eV, though at none in a Mo or W dichalcogenide.", "definitions": "A defect counts as named while its guests stay near their sites and no other atom leaves its own by most of a bond. Other defects of the same atoms, such as swaps, weren't searched in full. Charge transition levels are thermodynamic, between the lowest shapes and spins found at each charge, and include the weakly screened energy of charging a sheet in vacuum. Of the band gaps, only the screened hybrid's and G₀W₀'s have that energy too, so a level just beyond another method's edge (a negative depth) can be inside a free sheet's gap. The screened hybrid's depths can be a few tenths of an eV too large, as its gap is mostly wider than G₀W₀'s and lacks spin–orbit coupling. A substrate or a dielectric would narrow the gap, and make donors and acceptors shallower. A carrier spreads over the cell if its mean weight on the outer half of the atoms is over 60% of that on all. A charge that is only such a carrier isn't counted, and a method that doesn't hold a charge has no value for its levels. A defect that is positive at mid-gap acts as a donor, and one that is negative as an acceptor, while a neutral one may still be a deep trap. There two charges are given where a level lies within 0.1 eV, and a neutral defect's spread carrier counts as given up. The screening length is 2π times the in-plane polarisability. One-electron levels are Kohn–Sham eigenvalues above that method's valence band, aligned by the far atoms with no charge correction. They're among the ten bands on either side of the last filled one, less those that spread over the cell. Without spin or spin–orbit coupling each holds two electrons. HSE06's solid reservoirs have r²SCAN+rVV10's cells, which are scaled to its own minimum unless they hold layers, chains or molecules. In a limit that is rich in one of the host's elements, the monolayer sets the other's, and no further compound is considered. A method in which the monolayer is unstable against its elements has no such limits. Heights count from the bent sheet, and nearest atoms are in Å from the defect's middle, with z along the normal. Moments are Hirshfeld's. A small v is a vacancy.", "notes": ["The functionals differ over magnetic metals, and HSE06 suits them least, so formation energies from metallic Cr are less sure, though the levels don't rest on that. In HSE06, r²SCAN+rVV10 and rev-vdW-DF2 that metal has 3.2, 2.4 and 0.7 μB, and a cohesion of 2.8, 3.7 and 4.3 eV an atom.", "Cr_W(+1) has opposed moments in HSE06, which favours them, so it may be a broken-symmetry stand-in for the true spin state.", "Cr_W(0) has opposed moments in HSE06, which favours them, so it may be a broken-symmetry stand-in for the true spin state. Its largest moment is 2.1 μB there, and 0.0 in r²SCAN+rVV10, where a search found a state only 15 meV lower, probably with moments.", "Cr_W(-1) has opposed moments in HSE06, which favours them, so it may be a broken-symmetry stand-in for the true spin state. Its largest moment is 2.2 μB there, and 1.6 in r²SCAN+rVV10.", "At the charge +2, HSE06 didn't hold a further hole at the defect.", "In the screened hybrid the charge +1 is stable over less than 0.15 eV, which is within the method's error."], "host_values": {"lattice_constants_Å": {"HSE06": [3.221], "r²SCAN+rVV10": [3.233], "rev-vdW-DF2": [3.238]}, "bonds_in_HSE06_Å": {"W–Se": [2.51]}, "band_gap_eV": {"HSE06": 2.15, "screened hybrid": 2.67, "r²SCAN+rVV10": 1.77, "rev-vdW-DF2": 1.55, "r²SCAN+rVV10 with spin–orbit coupling": 1.42}, "valence_band_from_the_vacuum_eV": {"HSE06": -5.4, "screened hybrid": -5.7, "r²SCAN+rVV10": -5.26, "rev-vdW-DF2": -5.24, "r²SCAN+rVV10 with spin–orbit coupling": -5.03}, "static_screening_length_in_r²SCAN+rVV10_Å": 43.5, "formation_energy_eV_per_formula_unit": {"HSE06": -1.9, "r²SCAN+rVV10": -1.58, "rev-vdW-DF2": -1.44}}, "formation_energy_when_neutral_eV": {"from bcc Cr and bcc W": {"HSE06": 1.21, "r²SCAN+rVV10": 0.57, "rev-vdW-DF2": 0.25}, "on the two limits": "They are lower bounds, since a guest's own compounds with the host's elements may form first, which can raise them by several eV.", "W-rich, with Cr from bcc Cr": {"HSE06": 1.21, "r²SCAN+rVV10": 0.57, "rev-vdW-DF2": 0.25}, "Se-rich, with Cr from bcc Cr": {"HSE06": -0.69, "r²SCAN+rVV10": -1.02, "rev-vdW-DF2": -1.19}}, "charge_with_the_Fermi_level_at_mid_gap": {"HSE06": "0", "screened hybrid": "0", "r²SCAN+rVV10": "0", "rev-vdW-DF2": "0"}, "charges_stable_within_the_gap": {"HSE06": [0, -1], "screened hybrid": [1, 0, -1]}, "charge_transition_levels": [{"transition": "(+1/0)", "from_the_vacuum_eV": {"HSE06": -5.59, "screened hybrid": -5.61}, "above_the_valence_band_eV": {"HSE06": -0.18, "screened hybrid": 0.09}, "below_the_conduction_band_eV": {"HSE06": 2.33, "screened hybrid": 2.58}}, {"transition": "(0/-1)", "from_the_vacuum_eV": {"HSE06": -3.83, "screened hybrid": -3.8, "r²SCAN+rVV10": -3.77, "rev-vdW-DF2": -3.59, "r²SCAN+rVV10 with spin–orbit coupling": -3.77}, "above_the_valence_band_eV": {"HSE06": 1.58, "screened hybrid": 1.9, "r²SCAN+rVV10": 1.49, "rev-vdW-DF2": 1.65, "r²SCAN+rVV10 with spin–orbit coupling": 1.26}, "below_the_conduction_band_eV": {"HSE06": 0.57, "screened hybrid": 0.76, "r²SCAN+rVV10": 0.27, "rev-vdW-DF2": -0.1, "r²SCAN+rVV10 with spin–orbit coupling": 0.17}}, {"transition": "(-1/-2)", "from_the_vacuum_eV": {"HSE06": -2.86, "screened hybrid": -2.82, "r²SCAN+rVV10": -2.8, "rev-vdW-DF2": -2.74, "r²SCAN+rVV10 with spin–orbit coupling": -2.8}, "above_the_valence_band_eV": {"HSE06": 2.54, "screened hybrid": 2.88, "r²SCAN+rVV10": 2.47, "rev-vdW-DF2": 2.49, "r²SCAN+rVV10 with spin–orbit coupling": 2.23}, "below_the_conduction_band_eV": {"HSE06": -0.39, "screened hybrid": -0.21, "r²SCAN+rVV10": -0.7, "rev-vdW-DF2": -0.95, "r²SCAN+rVV10 with spin–orbit coupling": -0.81}}], "agreement_of_the_methods": "HSE06, r²SCAN+rVV10 and rev-vdW-DF2 agree on the sign of the formation energy from the elements, and span 0.96 eV, or 79% of the largest. HSE06, screened hybrid, r²SCAN+rVV10 and rev-vdW-DF2 agree on its charge at mid-gap. From the vacuum, the 2 functionals' (+1/0) levels span 0.02 eV, or 1% of HSE06's gap. From the vacuum, the 4 functionals' (0/-1) levels span 0.24 eV, or 11% of HSE06's gap. From the vacuum, the 4 functionals' (-1/-2) levels span 0.12 eV, or 6% of HSE06's gap.", "states": [{"charge": 1, "method": "HSE06", "net_spin_μB": 1, "structure": "One Cr lies on a site of W, with 6 Se at 2.44 (×2) and 2.47 (×4) Å and 6 W at 3.19 (×2), 3.25 (×2) and 3.30 (×2) Å.", "largest_moments_μB": ["Cr 2.25", "W -0.20", "W -0.20", "W -0.18", "W -0.18", "Se -0.10", "Se -0.10"], "Bader_charges_e": ["Cr +1.04"], "one_electron_levels_in_the_gap_eV": {"HSE06": ["1.25: up, empty, 50% on W, 36% on Se, 14% on Cr", "1.47: up, empty, 48% on W, 38% on Se, 15% on Cr", "1.51: up, empty, 45% on W, 38% on Se, 17% on Cr", "0.30: down, empty, 61% on W, 32% on Se, 6% on Cr"]}, "charge_correction_eV": 0.73, "nearest_atoms": ["Cr 0.00 0.00 0.00", "Se 1.54 -0.89 1.66", "Se 1.54 -0.89 -1.66", "Se -1.62 -0.90 1.63", "Se -1.62 -0.90 -1.63", "Se -0.03 1.85 1.63", "Se -0.03 1.85 -1.63", "W 3.19 0.02 0.00", "W 1.58 -2.78 0.00", "W 1.61 2.83 0.00", "W -1.65 -2.81 0.00", "W -1.64 2.86 0.00", "W -3.30 -0.01 0.00"]}, {"charge": 0, "method": "HSE06", "net_spin_μB": 0, "structure": "One Cr lies on a site of W, with 6 Se at 2.45 Å and 6 W at 3.24 Å.", "largest_moments_μB": ["Cr 2.14", "W -0.21", "W -0.21", "W -0.21", "W -0.21", "W -0.21", "W -0.21"], "Bader_charges_e": ["Cr +1.04"], "one_electron_levels_in_the_gap_eV": {"HSE06": ["1.51: up, empty, 54% on W, 34% on Se, 12% on Cr", "1.64 (×2): up, empty, 43% on W, 40% on Se, 17% on Cr"], "r²SCAN+rVV10 with spin–orbit coupling": ["1.25 (×2): empty", "1.36 (×2): empty", "1.42 (×2): empty"]}, "nearest_atoms": ["Cr 0.00 0.00 0.00", "Se 1.58 -0.91 -1.64", "Se -1.58 -0.91 1.64", "Se 0.00 1.82 1.64", "Se 0.00 1.82 -1.64", "Se 1.58 -0.91 1.64", "Se -1.58 -0.91 -1.64", "W -1.62 2.81 0.00", "W 1.62 -2.81 0.00", "W 3.24 0.00 0.00", "W 1.62 2.81 0.00", "W -3.24 0.00 0.00", "W -1.62 -2.81 0.00"], "next_states_found": [{"higher_by_eV": {"HSE06": 0.62}, "net_spin_μB": 2, "structure": "One Cr lies 0.18 Å sideways from a site of W, with 6 Se at 2.40 (×2) and 2.49 (×4) Å and 6 W at 3.09 (×2), 3.24 (×2) and 3.47 (×2) Å."}]}, {"charge": -1, "method": "HSE06", "net_spin_μB": 1, "structure": "One Cr lies 0.14 Å sideways from a site of W, with 6 Se at 2.42 (×2) and 2.47 (×4) Å and 6 W at 3.14 (×2), 3.23 (×2) and 3.40 (×2) Å.", "largest_moments_μB": ["Cr 2.20", "W -0.19", "W -0.19", "W -0.16", "W -0.16", "Se -0.08", "Se -0.08"], "Bader_charges_e": ["Cr +1.07"], "one_electron_levels_in_the_gap_eV": {"HSE06": ["0.89: up, filled, 53% on W, 37% on Se, 10% on Cr", "1.75: up, empty, 47% on W, 37% on Se, 16% on Cr", "1.96: up, empty, 43% on Se, 40% on W, 16% on Cr", "0.18: down, filled, 62% on W, 31% on Se, 7% on Cr", "0.38: down, filled, 60% on W, 34% on Se, 6% on Cr"], "r²SCAN+rVV10 with spin–orbit coupling": ["0.21: filled", "0.80: filled", "1.24: empty", "1.41: empty"]}, "charge_correction_eV": 0.78, "nearest_atoms": ["Cr 0.00 0.00 0.00", "Se 1.53 -1.06 1.62", "Se 1.53 -1.06 -1.62", "Se -1.53 -1.06 1.62", "Se -1.53 -1.06 -1.62", "Se 0.00 1.75 1.67", "Se 0.00 1.75 -1.67", "W 1.61 2.69 0.00", "W -1.61 2.69 0.00", "W 3.22 -0.15 0.00", "W -3.22 -0.15 0.00", "W 1.59 -3.01 0.00", "W -1.59 -3.01 0.00"]}, {"charge": -2, "method": "HSE06", "net_spin_μB": 2, "structure": "One Cr lies 0.14 Å sideways from a site of W, with 6 Se at 2.44 (×4) and 2.48 (×2) Å and 6 W at 3.13 (×2), 3.29 (×2) and 3.39 (×2) Å.", "largest_moments_μB": ["Cr 2.35", "W -0.11", "W -0.11", "W 0.09", "W 0.08", "Se -0.06", "Se -0.06"], "Bader_charges_e": ["Cr +1.13"], "one_electron_levels_in_the_gap_eV": {"HSE06": ["1.15 (×2): up, filled, 50% on W, 38% on Se, 12% on Cr", "0.23: down, filled, 56% on W, 33% on Se, 11% on Cr", "0.50 (×2): down, filled, 58% on W, 34% on Se, 7% on Cr"], "r²SCAN+rVV10 with spin–orbit coupling": ["0.18: filled", "0.34: filled", "1.02: filled", "1.08: filled"]}, "charge_correction_eV": 3.13, "nearest_atoms": ["Cr 0.00 0.00 0.00", "Se -1.64 -0.95 1.59", "Se -1.64 -0.95 -1.60", "Se -0.13 1.79 1.66", "Se -0.13 1.79 -1.66", "Se 1.48 -1.01 1.66", "Se 1.48 -1.01 -1.66", "W 1.48 2.76 0.00", "W 3.13 -0.10 0.00", "W -3.39 -0.04 0.00", "W -1.72 -2.92 0.00", "W -1.78 2.76 0.00", "W 1.50 -2.93 0.00"]}], "lowest_neutral_shapes_of_the_search": [{"method": "r²SCAN+rVV10, roughly, in the small cell", "above_the_lowest_eV": 0.0, "net_spin_μB": 0, "structure": "One Cr lies on a site of W, with 6 Se at 2.44 Å and 6 W at 3.24 Å."}, {"method": "r²SCAN+rVV10, roughly, in the small cell", "above_the_lowest_eV": 0.7, "net_spin_μB": 2, "structure": "One Cr lies 0.20 Å sideways from a site of W, with 6 Se at 2.39 (×2) and 2.49 (×4) Å and 6 W at 3.07 (×2), 3.24, 3.26, 3.48 and 3.50 Å."}], "run_times": ["r²SCAN+rVV10 single point in our DFT code (48 atoms): 22 s on 4 vCPUs (AMD EPYC).", "r²SCAN+rVV10 rough relaxations of the search, up to eight in turn, in our DFT code, 18 runs (48 atoms): 81 to 1,758 s each on 4 vCPUs (AMD EPYC 9755).", "relaxations with a learned potential, and not DFT (48 atoms): 2 s on one shared H100.", "r²SCAN+rVV10 single point in our DFT code, 5 runs (108 atoms): 66 to 162 s each on 16 vCPUs (AMD EPYC 9755, Intel Xeon, Intel Xeon 6975P-C).", "r²SCAN+rVV10 relaxation in our DFT code, 9 runs (108 atoms): 154 to 385 s each on 16 vCPUs (AMD EPYC 9755, Intel Xeon 6975P-C).", "HSE06 single point in our DFT code (108 atoms): 206 s on 16 vCPUs (Intel Xeon).", "HSE06 relaxation in our DFT code, 11 runs (108 atoms): 13 to 38 s each on one H100.", "HSE06 search for a lower electronic state in our DFT code, 4 runs (108 atoms): 46 to 64 s each on one H100.", "screened hybrid single point in our DFT code (108 atoms): 26 s on one H100.", "screened hybrid single point with a search for a lower electronic state in our DFT code, 4 runs (108 atoms): 97 to 116 s each on one H100.", "rev-vdW-DF2 single point in our DFT code (108 atoms): 39 s on 16 vCPUs (Intel Xeon).", "rev-vdW-DF2 relaxation with a search for a lower electronic state in our DFT code, 4 runs (108 atoms): 66 to 338 s each on 16 vCPUs (AMD EPYC 9755).", "r²SCAN+rVV10 search for a lower electronic state in our DFT code, 3 runs (108 atoms): 496 to 952 s each on 16 vCPUs (AMD EPYC 9755).", "r²SCAN+rVV10 spin–orbit single point in our DFT code (108 atoms): 21 s on one H100.", "r²SCAN+rVV10 spin–orbit single point with a search for a lower electronic state in our DFT code, 3 runs (108 atoms): 21 to 45 s each on one H100."]}